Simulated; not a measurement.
{"formula": "Ho2Be2SiO7", "space_group": "P-42_1m", "property": "band gap", "method": {"name": "HSE06, without phonons or spin–orbit coupling", "program": "our DFT code"}, "notes": ["Real 4f levels can lie within the gap, and absorb light below it.", "The remaining notes are on the crystal's structure and ground state.", "Ho is calculated as trivalent, with its 4f electrons held in the core, so their moment and levels are left out. Its PAW file is pslibrary's, regenerated with an added f projector that was set by agreement with VASP."], "values": {"band_gap_eV": 6.9, "gap_type": "indirect, but nearly direct", "valence_top_at": "A", "conduction_bottom_at": "Γ", "least_direct_gap_eV": 6.92, "least_direct_gap_at": "Γ"}, "structure": {"cell": {"a": 7.25, "c": 4.73}, "sites": [["Ho", "4e", 0.1586, 0.6586, 0.4923], ["Be", "4e", 0.3628, 0.8628, 0.0415], ["Si", "2a", 0, 0, 0], ["O", "2c", 0, 0.5, 0.8172], ["O", "4e", 0.3585, 0.8585, 0.7079], ["O", "8f", 0.0818, 0.1623, 0.7984]], "relaxed_in": "r²SCAN", "starting_structure": "a measured one from the Crystallography Open Database"}, "ground_state": {"method": "r²SCAN", "program": "our DFT code", "energy_above_hull_meV_per_atom": 0, "band_gap_eV": 5.83, "magnetic_order_without_4f_moments": "none"}, "notes_on_the_results": {"on_the_method": {"known_error": "In our tests on 19 crystals other than halides to which it gave over 6 eV, HSE06 missed the measured gap, mostly an edge of absorption, by 0.65 eV on average, and was usually too narrow."}}, "run_times": {"this_property": ["Our DFT code, HSE06 single point with band energies (24 atoms, 36 k-points, bands at 4 k-points): 1.7 min on 16 vCPUs (AMD EPYC)."]}}